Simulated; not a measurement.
{"formula": "Mg5Au4Bi", "space_group": "P4/mmm", "property": "Bader charges", "method": {"name": "r²SCAN, with Bader's analysis of the density", "program": "our DFT code", "known_error": "In our tests on over 100 crystals, our DFT code's and VASP's mean charges of an element differed by 0.01 e in the median, and by about 0.3 e at most, in perchlorates, where our DFT code's match a calculation with all the electrons."}, "notes": ["Sites are numbered by element in the order of the structure's list, and are given only where an element's atoms differ by 0.05 e or more.", "A Bader charge is not an oxidation state: in a salt it's usually smaller, and in an alloy it also counts how the atoms share the space.", "Our own script averages the atoms' charges, and gives any maximum of the density on a bond between two like atoms of a non-metal or metalloid to those atoms.", "Electrons between the atoms, as in an electride, count as an atom's unless the density has a maximum there.", "The values leave out spin–orbit coupling."], "values": {"mean_charges_e": {"Mg": 1.59, "Au": -1.76, "Bi": -0.95}, "charges_of_unlike_sites_e": {"Mg1": 1.62, "Mg2": 1.62, "Mg3": 1.56, "Au1": -1.64, "Au2": -1.87}, "mean_basin_volumes_Å3": {"Mg": 6.2, "Au": 30.9, "Bi": 38.9}}, "structure": {"cell": {"a": 3.32, "c": 17.554}, "sites": [["Mg", "1a", 0, 0, 0], ["Mg", "2g", 0, 0, 0.1818], ["Mg", "2g", 0, 0, 0.3618], ["Au", "2h", 0.5, 0.5, 0.0912], ["Au", "2h", 0.5, 0.5, 0.2737], ["Bi", "1d", 0.5, 0.5, 0.5]], "relaxed_in": "r²SCAN", "starting_structure": "a calculated one from the Alexandria database"}, "ground_state": {"method": "r²SCAN", "program": "our DFT code", "energy_above_hull_meV_per_atom": 39, "magnetic_order": "none"}, "run_times": {"this_property": ["Our DFT code, r²SCAN single point with Bader charges (10 atoms, 484 k-points): 24 s on 4 vCPUs (AMD EPYC)."]}}